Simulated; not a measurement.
{"formula": "BaIn2O4", "space_group": "P2_1/m", "property": "point defect", "of": {"defect": "Sn on In's site", "site": ["In", "2e", 0.8442, 0.25, 0.8883]}, "method": {"name": "DD-RSH-CAM supercell at one k-point, with the atoms held where r²SCAN left them after a search in PBEsol, and corrected for its size", "program": "VASP 6.6.1, with our DFT code for the band gap and the permittivities, and pydefect 0.10.1 for the correction", "known_error": "Seventeen donors' levels were 0.19 eV from measured ones on average, but the six deeper than 0.1 eV were 0.4 off and the worst 1.7."}, "notes": ["Charges from +1 to −1 were calculated, in a supercell of 70 atoms whose images lie 10.2 Å apart. There, at one mean-value k-point, away from Γ, VASP relaxed twelve defect structures with PBEsol, and then, with r²SCAN, the best at each charge that the defect held. A relaxation stops, often at its first step in the second functional, once it is predicted to gain under 4 meV more in the first or 8 meV in the second, and that gain is counted. One that runs out of steps may have up to 50 meV left. The size correction (after Kumagai and Oba) uses a static permittivity of 10.5 to 13.6 by axis. Of two sites it is on the one that is lowest at a charge of +1, by 0.01 eV in PBEsol. Its other charges were started only there, and on another site its levels may differ.", "Only the nearest neighbours are listed, so longer bonds may be left out.", "The remaining notes are on the crystal's structure and ground state.", "The gap in r²SCAN is typically 20 to 30% too narrow, by our tests."], "caution": "Some of these results are doubtful; see the notes after them.", "values": {"host_band_gap_eV": 5.02, "stable_charges": [1, 0], "transition_levels": [{"charges": "+1/0", "above_valence_band_eV": 4.99, "below_conduction_band_eV": 0.03, "kind": "shallow donor"}]}, "structure": {"cell": {"a": 6.379, "b": 4.352, "c": 8.09, "beta": 101.19}, "sites": [["Ba", "2e", 0.2315, 0.25, 0.4267], ["In", "2e", 0.3457, 0.25, 0.8684], ["In", "2e", 0.8442, 0.25, 0.8883], ["O", "2e", 0.0396, 0.25, 0.6946], ["O", "2e", 0.1454, 0.25, 0.0702], ["O", "2e", 0.5593, 0.25, 0.6895], ["O", "2e", 0.6376, 0.25, 0.0693]], "relaxed_in": "r²SCAN", "starting_structure": "a calculated one from the Open Quantum Materials Database"}, "ground_state": {"method": "r²SCAN", "program": "our DFT code", "energy_above_hull_meV_per_atom": 0, "magnetic_order": "none"}, "notes_on_the_results": {"notes": ["VASP then ran DD-RSH-CAM on three of the defect's structures and on the perfect cell, with the atoms held. Those are the states that were stable in r²SCAN or might become so, and the hybrid hasn't tested any other charge. The valence-band top is the perfect cell's highest level, moved by r²SCAN's step from its k-point to the true top, and the gap of 5.0 eV is DD-RSH-CAM's by our DFT code. DD-RSH-CAM's share of exact exchange falls from 100% at short range to 26% at long range, which is the inverse of the crystal's electronic permittivity, and is half way between at 0.4 Å.", "As the Fermi level rises through the gap, the defect's charge goes from +1 to 0. (+1/0) is shallow: no deeper state of its electron was found, and a hydrogen-like model with a calculated band mass of 0.34 free-electron masses binds it by roughly 0.03 eV. No negative state was found to be stable in the gap (though the crossing (+1/−1) lies only 0.39 eV inside the conduction band).", "Counting from the valence-band top, the study from r²SCAN's energies, in HSE06's gap of 3.7 eV, has (+1/0) shallow, about 0.03 eV from the conduction-band bottom by a hydrogen-like model.", "At a charge of +1, it has 6 O at 2.07 to 2.12 Å, where In had 6 O at 2.15 to 2.20 Å.", "In DD-RSH-CAM some of the charge is in a band at a charge of 0, so that state is left out.", "At a charge of −1 the extra electrons spread widely from each of the search's usual starting structures that settled in PBEsol, whose conduction band lies too low. So four distorted starting structures were relaxed again at a k-point where that band lies 0.61 eV higher. The lowest structure that kept those electrons localised was relaxed in r²SCAN at the usual k-point, and kept them there too.", "These further numbers aren't settled. A state at a charge of 0 isn't counted, since some of the charge is in a band. If it is counted, then by DD-RSH-CAM's own states, at +1, 0 and −1, (+1/0) lies 0.11 eV inside the conduction band. The energy of so spread an electron depends on the cell. At its one k-point, the perfect crystal's lowest empty level lies 0.72 eV above the conduction-band bottom, and the electron gains up to 0.44 eV by exchange with itself.", "A shallow level's depth isn't the hybrid's own, since the model takes its mass and permittivity from the study in r²SCAN. In our tests on nine oxides of Zn, Cd or main-group metals, DD-RSH-CAM's gap was always wider than the measured one, by 0.7 eV on average. So this gap may be too wide, and levels may lie nearer one edge or both than is given."]}, "run_times": {"this_property": ["Our DFT code, r²SCAN DFPT permittivity and Born charges with their ground state (14 atoms, 72 k-points, further k-points of its own for the field's response): 19 s on 16 vCPUs (AMD EPYC).", "Our DFT code, RPA@r²SCAN dielectric matrix at one q-point with its ground state (14 atoms, 2 k-points, 919 empty bands, 150 eV screening cutoff): 17 s on 16 vCPUs (AMD EPYC).", "Our DFT code, DD-RSH-CAM single point (14 atoms, 50 k-points): 54 s on 16 vCPUs (AMD EPYC).", "Our DFT code, DD-RSH-CAM's screened stand-in single point with band energies, 2 runs (14 atoms, 50 k-points, bands at 1 k-point): 56 to 89 s each on 16 vCPUs (AMD EPYC).", "Our DFT code, r²SCAN single point (14 atoms, 48 k-points): 9 s on 4 vCPUs (AMD EPYC).", "Our DFT code, HSE06 single point with band energies (14 atoms, 50 k-points, bands at 1 k-point): 73 s on 16 vCPUs (AMD EPYC).", "Our DFT code, r²SCAN single point with band energies (14 atoms, 80 k-points, bands at 4 k-points): 11 s on 4 vCPUs (AMD EPYC).", "Our DFT code, r²SCAN DFPT Γ-point phonons, permittivity and Born charges with their ground state (14 atoms, 72 k-points, further k-points of its own for the field's response): 38 s on 16 vCPUs (AMD EPYC).", "pydefect, finite-size charge corrections, 20 runs: 2 to 3 s each on 4 vCPUs (AMD EPYC), summing to 50 s.", "Its runs, timed or not, include those on the perfect crystal, and the semilocal search for the defect's structures."]}}